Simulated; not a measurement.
{"formula": "Ca2NiSn3", "space_group": "Cm", "property": "orbital make-up of the electronic states", "method": {"name": "r²SCAN, with Löwdin's projections of the states", "program": "our DFT code", "known_error": "In our tests on 61 crystals, our DFT code and VASP agreed within 0.05 eV on a centre and 1 point on a share nine times in ten, but another choice of orbitals often changes a share by 10 to 60% of itself, and typically moves a centre by 0.1 eV, or by 0.3 for an early metal's d and 0.7 for a metal's p."}, "notes": ["Our DFT code projects the states on free atoms' orbitals, made orthogonal by Löwdin's method, and our own script averages over energy, so counts and shares are approximate.", "A shell's centre is the mean energy of the middle 80% of its filled states, over all its element's atoms, and its marks are the means around their 10% and 90% points. Its count includes its share of the bonds, so a formally empty shell has one too.", "Energies are from the Fermi level, and states are counted down to −12 eV, or −17 for Sn 5s and Sn 5p. A shell may have gaps between its marks, so its centre is a mean and needn't be a level. Weight in a distant band can pull a mark far out, and the centre too.", "Densities of states are of both spins, and are converged to about 5%, except beside narrow peaks and in dips. Those at the Fermi level are averaged over about 0.1 eV, so beside a steep edge they take in its tail.", "The rest of the states lies in shells that aren't named, such as most elements' outer s, or in no orbital, as between the atoms. Most metals' empty p shells aren't projected on, so their neighbours' counts and shares take in part of that weight.", "The empty d shell of Ca is projected on for the shares, and not for the counts.", "The d shell of Ca is wide enough to take in part of the neighbours' states, so its weight at the Fermi level can be too high.", "These states are calculated without spin–orbit coupling, which would split Sn 5p."], "values": {"filled_shells": {"Ni 3d": {"electrons_per_atom": 9.0, "centre_eV": -1.81, "lower_mark_eV": -2.8, "upper_mark_eV": -1.0}, "Sn 5s": {"electrons_per_atom": 1.6, "centre_eV": -7.57, "lower_mark_eV": -9.7, "upper_mark_eV": -3.2}, "Sn 5p": {"electrons_per_atom": 3.2, "centre_eV": -2.79, "lower_mark_eV": -6.1, "upper_mark_eV": -0.7}}, "states_at_the_fermi_level_per_eV_per_atom": 0.58, "mean_states_per_eV_per_atom_in_ranges_from_the_fermi_level": {"−1.5 to 0 eV": 0.64, "−0.3 to 0 eV": 0.43, "0 to 0.3 eV": 0.59, "0 to 1.5 eV": 0.54}, "shares_at_the_fermi_level_percent": {"Sn 5p": 42, "Ca 3d": 27, "Ni 3d": 16, "Sn 5s": 7, "the rest": 9}, "states_at_the_fermi_level_per_eV_per_atom_of_its_element": {"Ca 3d": 0.47, "Ni 3d": 0.55, "Sn 5s": 0.077, "Sn 5p": 0.49}}, "structure": {"cell": {"a": 11.02, "b": 4.656, "c": 7.68, "beta": 131.96}, "sites": [["Ca", "2a", 0, 0, 0], ["Ca", "2a", 0.1125, 0, 0.5872], ["Ni", "2a", 0.3666, 0, 0.5254], ["Sn", "2a", 0.3784, 0, 0.1993], ["Sn", "2a", 0.6569, 0, 0.9138], ["Sn", "2a", 0.7403, 0, 0.4159]], "relaxed_in": "r²SCAN", "starting_structure": "a calculated one from the Alexandria database"}, "ground_state": {"method": "r²SCAN", "program": "our DFT code", "energy_above_hull_meV_per_atom": 82, "magnetic_order": "none"}, "notes_on_the_results": {"notes": ["Within 1.5 eV of the Fermi level the density of states, per eV and atom and averaged over about 0.1 eV, is highest (1.38) at −1.45 eV. Within 1.5 eV of the Fermi level it is lowest (0.33) at −0.30 eV."]}, "run_times": {"this_property": ["Our DFT code, r²SCAN single point with density of states, 2 runs (6 atoms, 9×9×9 k-mesh, 16×16×16 k-mesh for the density of states): 47 to 61 s each on 16 vCPUs (AMD EPYC).", "Of these, the runs added for the analysis of the shells (methods run: r²SCAN) used 16 vCPU-minutes.", "Of these, the runs added for the analysis of the Fermi level (methods run: r²SCAN) used 13 vCPU-minutes.", "A calculation may also rest on runs that weren't added for it."]}}